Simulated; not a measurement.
{"formula": "YPtP", "space_group": "P-6m2", "property": "phonon-limited electrical resistivity", "method": {"name": "Harmonic phonons and their coupling to the electrons by linear response in r²SCAN, without spin–orbit coupling, and then the Boltzmann equation, whose result our own script scales to the converged plasma energy", "program": "dft", "known_error": "In our tests it gave 0.35 to 1.6 times the measured resistivities of 37 compounds, and typically 0.85 times."}, "notes": ["The mesh of phonons stands for a supercell 12 Å wide. The electrons' smearing of 0.4 eV, with which the phonons were calculated, can hide a weak charge-density wave. For the sums over the Fermi surface, the phonons and their coupling were interpolated onto a much denser mesh.", "The resistivity that is given without an axis is the inverse of the conductivity's mean over directions, the mean free path is a mean too, and the plasma energy a root mean square.", "Spin–orbit coupling is left out, which may matter with Pt.", "In our tests on 20 superconductors, λ in r²SCAN was typically 1.5 times the value inferred from experiment."], "caution": "Some of these results are doubtful; see the notes after them.", "values": {"resistivity_300K_microohm_cm": 28, "resistivity_by_axis_300K_microohm_cm": {"a": 30, "c": 25}, "resistivity_rise_300K_percent_per_K": 0.36, "resistivity_77K_microohm_cm": 4.6, "resistivity_of_8nm_wire_along_best_of_three_axes_300K_microohm_cm": 34, "current_weighted_mean_free_path_300K_nm": 7.1, "drude_lifetime_300K_fs": 9.8, "electronic_thermal_conductivity_by_wiedemann_franz_300K_W_per_m_K": 26, "plasma_energy_eV": 4.2, "plasma_energy_by_axis_eV": {"a": 4.3, "c": 4.2}, "root_mean_square_fermi_speed_1e6_m_per_s": 0.61, "states_of_both_spins_at_fermi_level_per_eV_per_atom": 0.36, "electron_phonon_coupling_lambda": 0.41, "transport_electron_phonon_coupling": 0.44, "phonon_energy_below_which_half_of_the_transport_coupling_lies_meV": 15, "phonon_energy_below_which_half_of_the_resistivity_at_77K_lies_meV": 13}, "structure": {"cell": {"a": 4.101, "c": 3.92}, "sites": [["Y", "1a", 0, 0, 0], ["Pt", "1d", "1/3", "2/3", 0.5], ["P", "1f", "2/3", "1/3", 0.5]], "relaxed_in": "r²SCAN", "starting_structure": "a calculated one from the Materials Project"}, "ground_state": {"method": "r²SCAN", "program": "dft", "energy_above_hull_meV_per_atom": 0, "magnetic_order": "none"}, "notes_on_the_results": {"notes": ["In μΩ cm, the resistivity is 1207 times the transport coupling, λ_tr, over the square of the plasma energy in eV, times 0.95 for how fully 300 K excites the phonons, and times 0.99 for the rest: the current favours the states that scatter least, and the bands change within kT of the Fermi level. The rise with temperature and the value at 77 K are by Ziman's formula, which at 77 K lay 10 to 80% above the full Boltzmann equation in our tests.", "The wire is a square one along c, the best of three directions at right angles, whose walls scatter every electron diffusely. Wires in other directions may differ: in our two tests on cubic metals, they gave up to 7% more in NiAl, and about twice as much in ReO₃.", "The mean free path isn't scaled to the converged plasma energy, and its convergence with the mesh for the Fermi surface wasn't checked. With an eighth of the points on the mesh for the Fermi surface, the resistivity comes out within 1%, and the wire's differs by 1%. The full mesh's density of states is within 3% of the converged one. The phonons' own mesh wasn't refined. The phonons were calculated directly at none of the wavevectors that would double the primitive cell, so an instability there could be missed."]}, "run_times": {"this_property": ["r²SCAN single point (3 atoms, 6×6×6 k-mesh): 4 s on 4 vCPUs (AMD EPYC).", "r²SCAN relaxation (3 atoms, 810 k-points, 4 steps): 11 s on 4 vCPUs (AMD EPYC).", "r²SCAN relaxation (3 atoms, 4,352 k-points, 4 steps): 11 s on 16 vCPUs (AMD EPYC).", "r²SCAN DFPT electron–phonon coupling with its ground state, Boltzmann resistivity and Eliashberg equations (3 atoms, 9×9×9 k-mesh, 3×3×3 q-mesh, 26×26×26 fine k- and q-mesh): 11 min on 16 vCPUs (AMD EPYC).", "Together these used 3.0 vCPU-hours."]}}